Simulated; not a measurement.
{"formula": "Pb3FeF9·H2O", "space_group": "P-1", "property": "relaxed structure and formation energy", "method": {"name": "r²SCAN+U (U = 2.5 eV on Fe)", "program": "dft", "known_error": "On oxides and halides with a U in our tests, it missed measured formation enthalpies by 0.03 eV per atom and volumes by 1% on average. Its competing phases and elements may have used any of our builds. Put on one zero, their energies agreed within 0.13 meV per atom in nine of ten, but about one magnetic run in fifty ended in another state."}, "notes": ["DFT took every step of the relaxation. No distortion of lower symmetry was looked for, except any that an order of spins or orbitals brings, so the crystal may be unstable against one.", "The values with spin–orbit coupling rest on a further run, with no atom moved and the spins started along c. All the others leave it out. In our tests on four compounds of Pb, formation energies lay 0.12 eV per atom below measured enthalpies on average without the coupling, and 0.03 below with it.", "The hull is built from a list of measured and predicted phases of these elements, in the same method. Most of those were relaxed by a learned potential and then loosely by DFT, which in a few left the potential's cell as it was.", "The energies of the metals with a U, and of O₂, F₂ and Cl₂, each have a shift that is fitted to measured formation enthalpies.", "In our tests on fluorides of Cr and Co, the method favoured the metal's higher valence by about 0.2 eV per metal atom, which bears on the energy above the hull.", "A label such as Pb1 counts that element's sites, in the structure's order.", "Our list of phases has no other structure of this formula, so none was compared.", "Its gap is called direct or indirect in the zone of the magnetic cell, which is twice as large as the crystal's primitive cell and folds its bands.", "In our tests on five chlorides and bromides, the gap in r²SCAN with a U was up to 1.5 eV too narrow. We have tested no fluoride, whose gap may be several eV too narrow.", "r²SCAN+U can choose the wrong magnetic order, or give one to a crystal that really has none."], "caution": "Some of these results are doubtful; see the notes after them.", "structure": {"cell": {"a": 5.738, "b": 5.906, "c": 12.831, "alpha": 98.15, "beta": 95.46, "gamma": 90.72}, "sites": [["Pb", "2i", 0.1959, 0.3894, 0.1385], ["Pb", "2i", 0.2103, 0.9913, 0.3865], ["Pb", "2i", 0.2984, 0.5488, 0.6166], ["Fe", "2i", 0.2895, 0.1123, 0.8115], ["O", "2i", 0.164, 0.7267, 0.0136], ["H", "2i", 0.1226, 0.8491, 0.0678], ["H", "2i", 0.3256, 0.7588, 1.0017], ["F", "2i", -0.0126, 0.7415, 0.4928], ["F", "2i", 0.0181, 0.0199, 0.1712], ["F", "2i", 0.1046, 0.3741, 0.7746], ["F", "2i", 0.2694, 0.3616, 0.3287], ["F", "2i", 0.2312, 0.9837, 0.6604], ["F", "2i", 0.353, 0.2338, 0.9567], ["F", "2i", 0.4427, 0.7315, 0.2302], ["F", "2i", 0.4378, 0.8292, 0.828], ["F", "2i", 0.4937, 0.7466, 0.491]], "relaxed_in": "r²SCAN+U (U = 2.5 eV on Fe)", "before_relaxation": {"source": "a measured one from the Crystallography Open Database", "space_group": "P-1", "cell": {"a": 5.754, "b": 5.939, "c": 12.786, "alpha": 98.28, "beta": 94.04, "gamma": 90.83}, "sites": [["Pb", "2i", 0.1965, 0.3887, 0.1387], ["Pb", "2i", 0.223, 0.9921, 0.3866], ["Pb", "2i", 0.2701, 0.5498, 0.6155], ["Fe", "2i", 0.2892, 0.1126, 0.8107], ["O", "2i", 0.169, 0.716, 0.0099], ["H", "2i", 0.15, 0.79, 0.075], ["H", "2i", 0.31, 0.73, 0.99], ["F", "2i", 0.002, 0.741, 0.4919], ["F", "2i", 0.003, 0.024, 0.1683], ["F", "2i", 0.106, 0.374, 0.7789], ["F", "2i", 0.219, 0.363, 0.3294], ["F", "2i", 0.223, 0.988, 0.6599], ["F", "2i", 0.355, 0.223, 0.9567], ["F", "2i", 0.442, 0.727, 0.2311], ["F", "2i", 0.446, 0.839, 0.8219], ["F", "2i", 0.499, 0.75, 0.494]]}}, "values": {"formation_energy_eV_per_atom": -2.329, "energy_above_hull_meV_per_atom": 0, "band_gap_eV": 3.07, "gap_is_direct": false, "least_direct_gap_eV": 3.09, "density_g_per_cm3": 6.72, "volume_Å3_per_atom": 13.39, "magnetic_order": "antiferromagnetic", "kind_of_order_is_decided_in_this_method": true, "net_moment_μB_per_formula_unit": 0.0, "formation_energy_with_spin_orbit_eV_per_atom": -2.256, "band_gap_with_spin_orbit_eV": 3.03, "dimensions_of_bonding": 3, "is_polar": false, "nearest_neighbours_Å": {"O–H": 0.97, "H–F": 1.71, "Fe–F": 1.9, "Pb–F": 2.42}, "neighbours": {"Pb1": "6 F at 2.47 to 2.63 Å and 2 O at 2.71 and 2.73 Å", "Pb2": "8 F at 2.42 to 2.90 Å [1 more F at 3.18 Å]", "Pb3": "7 F at 2.46 to 2.72 Å [2 more F at 3.00 to 3.04 Å]", "Fe": "6 F at 1.90 to 1.97 Å [FeF₆ octahedron, angles 84 to 97°]", "O": "2 H at 0.97 and 0.98 Å (106° apart) and 2 Pb at 2.71 and 2.73 Å (Pb–O–Pb 108°)", "H1": "1 O at 0.98 Å, facing 1 F at 1.71 Å (O–H···F 168°)", "H2": "1 O at 0.97 Å, facing 1 F at 1.87 Å (O–H···F 151°)", "F1 and F9": "4 Pb at 2.42 to 2.65 Å", "F2": "1 H at 1.71 Å (bonded to another atom), 1 Fe at 1.97 Å and 2 Pb at 2.50 and 2.90 Å", "F3, F5 and F7": "1 Fe at 1.94 to 1.97 Å and 2 Pb at 2.48 to 2.80 Å", "F4": "3 Pb (1 at 2.44, 1 at 2.47 and 1 at 2.54 Å)", "F6": "1 H at 1.87 Å (bonded to another atom), 1 Fe at 1.90 Å and 1 Pb at 2.63 Å (Fe–F–Pb 149°)", "F8": "1 Fe at 1.91 Å and 1 Pb at 2.51 Å (Fe–F–Pb 150°)"}, "shortest_distances_of_other_pairs_Å": {"Pb–Fe": 3.63, "Pb–Pb": 3.9}, "lowest_mixture_of_other_formulas": [{"formula": "Pb3Fe2F12", "space_group": "P-1", "share_of_atoms": 0.531, "formation_energy_eV_per_atom": -2.625, "structure_is_from": "the Materials Project"}, {"formula": "PbF2", "space_group": "Fm-3m", "share_of_atoms": 0.281, "formation_energy_eV_per_atom": -2.571, "structure_is_from": "the Materials Project"}, {"formula": "H2O", "space_group": "Cmc2_1", "share_of_atoms": 0.188, "formation_energy_eV_per_atom": -1.094, "structure_is_from": "the Materials Project"}], "energy_above_that_mixture_meV_per_atom": -6}, "measured": ["The calculation began from the structure of COD 3500022 (Personal communication to COD, 2015).", "Measured: volume 13.47 Å³/atom (293 K, diffraction)."], "notes_on_the_results": {"notes": ["Through its 2 O and 6 F, Pb1 shares edges with 2 Pb, and corners with 3 Pb and 5 Fe. Through its 8 F, Pb2 shares edges with 7 Pb and 1 Fe, and corners with 3 Pb and 1 Fe. Through its 7 F, Pb3 shares edges with 6 Pb, and corners with 4 Pb and 2 Fe. Through its 6 F, Fe shares an edge with 1 Pb, and corners with 8 Pb.", "Started from a learned potential's guess instead, DFT ends with 10 of the 32 atoms over 0.15 Å from the places that are given, by up to 0.67 Å for F, in a cell that is strained by up to 2%. That is 32 meV lower for all 32 atoms together.", "The formation energy is relative to fcc Pb, Fe's fitted energy, O₂'s fitted energy, H₂ molecules and F₂'s fitted energy.", "The relaxed crystal is itself among the listed phases, and the Materials Project or the COD lists a sample in its space group.", "Occupations of the d shells' natural orbitals, out of 1 for each spin, with U = 2.5 eV on Fe: Fe, majority 1.00, 0.99 × 4 and minority 0.21, 0.20, 0.08 × 3."]}, "run_times": {"relaxation_and_ground_state": ["The learned potential PET-OMat, first guess at the structure, which DFT may not use (32 atoms): 12 s on 4 vCPUs (Intel Xeon).", "r²SCAN+U single point, 44 runs: from 10 s (32 atoms, 24 k-points, spin-polarised, light settings) to 27 s (64 atoms, 18 k-points, spin-polarised, light settings) on 16 vCPUs (AMD EPYC), summing to 13 min.", "r²SCAN+U relaxation, 9 runs (spin-polarised): from 35 s (32 atoms, 16 k-points, 9 steps) to 2.3 min (64 atoms, 60 k-points, 2 steps) on 16 vCPUs (AMD EPYC), summing to 11 min.", "r²SCAN+U single point with band energies, 3 runs (64 atoms, spin-polarised): from 32 s (8 k-points, bands at 11 k-points) to 3.3 min (60 k-points, bands at 86 k-points) on 16 vCPUs (AMD EPYC), summing to 6.0 min.", "r²SCAN+U+SOC single point with band energies (64 atoms, 8 k-points, bands at 11 k-points): 11 min on 32 vCPUs (AMD EPYC).", "Together these used 14 vCPU-hours."]}}